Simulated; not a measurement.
{"formula": "YbB6", "space_group": "Pm-3m", "property": "relaxed structure and ground state", "method": {"name": "LDA", "program": "dft", "in_general": "The crystal is relaxed with density functional theory in a plane-wave PAW code, using LDA, the local density approximation, with spin. DFT starts from a learned potential's guess (PET-MAD or PET-OMat) where that lies near the starting structure, and from the starting structure too where the guess goes far. A few collinear magnetic orders are tried wherever a moment survives, and the relaxation keeps the starting symmetry unless such an order lowers it. All this is at 0 K, for perfectly ordered crystals, without zero-point energy, spin–orbit coupling, a Hubbard U or long-range dispersion forces.", "caveats": ["Its PAW files were made for PBE, and in tests two programs' LDA formation energies typically differed by 0.01 eV per atom, and by 0.02 in oxides."]}, "notes": ["Yb's 4f electrons are in the valence. Functionals often place such levels poorly, and we haven't tested LDA on them."], "values": {"volume_Å3_per_atom": 9.55, "density_g_per_cm3": 5.91, "formation_energy_eV_per_atom": -0.403, "band_gap_eV": 0.0, "magnetic_order": "none"}, "structure": {"cell": {"a": 4.058}, "sites": [["Yb", "1a", 0, 0, 0], ["B", "6f", 0.2004, 0.5, 0.5]], "relaxed_in": "LDA", "starting_structure": "a calculated one from the Materials Project", "before_relaxation": {"space_group": "Pm-3m", "cell": {"a": 4.128}, "sites": [["Yb", "1a", 0, 0, 0], ["B", "6f", 0.2014, 0.5, 0.5]]}}, "notes_on_the_results": {"notes": ["Relaxed YbB₆: space group Pm-3m, 7 atoms in the primitive cell, 9.55 Å³ per atom, 5.91 g/cm³", "Neighbours: Yb has 24 B at 2.98 Å. B has 5 B (1 at 1.63 and 4 at 1.72 Å) and 4 Yb at 2.98 Å.", "Formation energy: −0.403 eV per atom, from fcc Yb (space group Fm-3m) and α-rhombohedral B (space group R-3m).", "Magnetism: no moments survive from a start with parallel spins.", "Band gap (LDA): none, as the valence and conduction bands overlap, by at least 0.04 eV. The density of states at the Fermi level, averaged over about 0.1 eV, is 0.24 per eV per atom."]}, "run_times": {"this_calculation": ["LDA single point, 5 runs (7 atoms): from 1 s (864 k-points) to 2 s (500 k-points, spin-polarised, light settings) on 4 vCPUs, summing to 8 s.", "LDA relaxation (7 atoms, 256 k-points, 4 steps): 2 s on 4 vCPUs (AMD EPYC).", "LDA single point with band energies, 4 runs (7 atoms, 686 k-points): from 1 s (bands at 10 k-points) to 4 s (bands at 388 k-points) on 4 vCPUs, summing to 11 s.", "Together these used 84 vCPU-seconds."]}}